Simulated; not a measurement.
{"formula": "Zr4CoGa12", "space_group": "Im-3m", "property": "electric field gradients and quadrupole couplings", "method": {"name": "r²SCAN", "program": "dft", "known_error": "In our tests on 74 crystals, 83 quadrupole couplings of various elements lay typically 10% from the measured ones, and within 25% four times in five, though small ones can be far off."}, "notes": ["The gradients are for atoms at rest. Vzz is the tensor's principal value of largest size. A coupling is the size of eQVzz/h, for the isotope's tabulated quadrupole moment Q (Stone, IAEA, INDC(NDS)-0833, 2021). A site's number counts its element's sites in the structure's order.", "The remaining notes are on the crystal's structure and ground state.", "r²SCAN puts the magnetic metals Cr, Fe and Co too low in energy beside many of their compounds, so one that has been made can seem unstable, most of all where that element is among its competing phases."], "caution": "Some of these results are doubtful; see the notes after them.", "structure": {"cell": {"a": 8.245}, "sites": [["Zr", "8c", 0.25, 0.25, 0.25], ["Co", "2a", 0, 0, 0], ["Ga", "12d", 0.25, 0, 0.5], ["Ga", "12e", 0.2847, 0, 0]], "relaxed_in": "r²SCAN", "starting_structure": "a calculated one from the Alexandria database"}, "values": {"sites": {"Zr": {"Vzz_1e21_V_per_m2": 4.55, "asymmetry": 0.0, "isotope": "91Zr", "quadrupole_coupling_size_MHz": 19.4, "highest_NQR_line_MHz": 5.81}, "Co": {"Vzz_1e21_V_per_m2": 0.0}, "Ga1": {"Vzz_1e21_V_per_m2": 6.6, "asymmetry": 0.0, "Vzz_axis": "along ⟨100⟩", "isotope": "69Ga", "quadrupole_coupling_size_MHz": 27.3, "highest_NQR_line_MHz": 13.6}, "Ga2": {"Vzz_1e21_V_per_m2": -0.48, "asymmetry": 0.0, "Vzz_axis": "along ⟨100⟩ (towards a neighbouring Co)", "isotope": "69Ga", "quadrupole_coupling_size_MHz": 1.97, "highest_NQR_line_MHz": 0.987}}}, "ground_state": {"method": "r²SCAN", "program": "dft", "energy_above_hull_meV_per_atom": 75, "magnetic_order": "none"}, "notes_on_the_results": {"notes": ["By Löwdin's projections, Ga1's p orbital along the axis of Vzz holds 0.61 electrons, and the two across it 0.77 each on average; Ga2's p orbital along the axis of Vzz holds 0.72 electrons, and the two across it 0.75 each on average. These counts move charge from anions to cations, so they compare only between sites with like neighbours, and to about 0.03 electron. In our tests an imbalance of under 0.2 electron followed the gradient poorly.", "At Zr, a coarser mesh of k-points may change the gradient by up to a quarter, or by 0.04 × 10²¹ V/m² where it is small."]}, "run_times": {"this_property": ["r²SCAN single point with electric field gradients (17 atoms, 9×9×9 k-mesh): 11 s on 16 vCPUs (Intel Xeon).", "r²SCAN single point with electric field gradients (17 atoms, 7×7×7 k-mesh): 11 s on 4 vCPUs (AMD EPYC).", "r²SCAN single point (17 atoms, 10×10×10 k-mesh): 17 s on 16 vCPUs (Intel Xeon).", "Together these used 8.2 vCPU-minutes."]}}